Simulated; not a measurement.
{"formula": "CoNi3Si8", "space_group": "Pm-3m", "property": "surface energy and work function", "of": {"face": "(1 1 0)", "terminations": ["Ni2Si4, with CoNiSi4 at 1.89 Å beneath it as cut", "CoNiSi4, with Ni2Si4 at 1.89 Å beneath it as cut"]}, "method": {"name": "r²SCAN on a slab", "program": "dft", "known_error": "In our r²SCAN tests, work functions were 0.2 eV too low on average and up to 0.7 (37 faces of 16 crystals), and five elements' mean surface energies within 21% of measurement; compounds' are untested."}, "notes": ["The slab has no spin, so any moment that Co or Ni would take up at the face is left out.", "The surface stress is rough: in our test on one face of a metal, it went from 0.8 to 1.9 N/m with the mesh and the thickness.", "The cut breaks 14.8 Ni–Si (2.32 Å), 9.9 Si–Si (2.65 Å) and 4.9 Co–Si (2.30 Å) bonds per nm², for the two new faces together.", "The slab's two sides differ, so its energy and stress are their means, and any pair of numbers is in the order of the terminations.", "The slab is bare and stoichiometric. A learned potential (PET-OMat) chose its cut and starting positions, from which r²SCAN relaxed it, with its middle held. A reconstruction may have been missed, and no other thickness was tried."], "structure": {"cell": {"a": 5.351}, "sites": [["Co", "1a", 0, 0, 0], ["Ni", "3c", 0, 0.5, 0.5], ["Si", "8g", 0.2481, 0.2481, 0.2481]], "relaxed_in": "r²SCAN", "starting_structure": "an ordered model of a disordered alloy, made by putting other elements into a structure from the Materials Project or the Crystallography Open Database and relaxing it with the learned potential PET-OMat", "slab": {"atoms": 36, "thickness_A": 11.4, "surface_cell": {"a": 5.35, "b": 7.57, "gamma": 90.0}}}, "values": {"mean_surface_energy_J_per_m2": 1.51, "work_function_eV": [4.86, 4.9], "mean_tensile_surface_stress_averaged_over_directions_N_per_m": 3.7, "outer_atoms_move_out_from_slab_middle_A": [{"Si": 0.03, "Ni": -0.01}, {"Ni": -0.03, "Co": -0.02, "Si": 0.03}]}, "ground_state": {"method": "r²SCAN", "program": "dft", "energy_above_hull_meV_per_atom": 0, "magnetic_order": "none"}, "run_times": {"this_property": ["The learned potential PET-OMat, first guess at the structure, which DFT may not use (12 atoms): 8 s on 4 vCPUs (AMD EPYC).", "The learned potential PET-OMat, screening and relaxations of candidate slabs, 3 runs (at most 112 atoms): from 37 s (1 face) to 79 s (8 faces) on 16 vCPUs (Intel Xeon), summing to 2.8 min.", "r²SCAN relaxation in a fixed cell, 4 runs (cell with vacuum): from 15 s (24 atoms, 49 k-points, 5 steps) to 25 s (36 atoms, 35 k-points, 4 steps) on 16 vCPUs (AMD EPYC), summing to 85 s.", "r²SCAN single point, 4 runs (cell with vacuum): from 14 s (24 atoms, 121 k-points) to 39 s (36 atoms, 88 k-points) on 16 vCPUs (AMD EPYC), summing to 89 s.", "r²SCAN single point, 3 runs (12 atoms): from 20 s (1,573 k-points) to 53 s (1,584 k-points) on 4 vCPUs (AMD EPYC), summing to 2.1 min.", "Together these used 99 vCPU-minutes.", "These runs were for 4 cuts of its faces together."]}}